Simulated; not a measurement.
{"formula": "YbPO4", "space_group": "I4_1/amd", "property": "the optical frequencies, with the atoms that move in each", "method": {"name": "lattice dynamics at Γ, starting from the crystal as relaxed in r²SCAN+rVV10", "program": "our DFT code", "run_in": "r²SCAN+rVV10", "as_run": ["Our DFT code calculated the vibrations at Γ from displacements in r²SCAN+rVV10, for the relaxed crystal, in its magnetic order and averaged over that order's domains."], "in_general": "The harmonic frequencies at the zone centre of the primitive cell are calculated in the ground state's own method and magnetic order, for a metal or an insulator. They leave out the longitudinal shift, anharmonicity and the rest of the zone, so they can't show that a crystal is stable. Against 15 or more crystals' measurements, r²SCAN's and HSE06's highest frequency was typically 2 or 3% off, more if soft. Our DFT code gives the force constants, or VASP the forces on displaced atoms, from which our own scripts take them. The scripts impose the crystal's symmetry and the acoustic sum rule, and find the modes."}, "notes": ["Our DFT code calculated the vibrations at Γ from displacements in r²SCAN+rVV10, for the relaxed crystal, in its magnetic order and averaged over that order's domains."], "values": {"lowest_optical_vibration_at_Γ_in_cm⁻¹": 104, "highest_vibration_at_Γ_without_the_longitudinal_shift_in_cm⁻¹": 1068}, "structure": {"origin_choice": 2, "cell": {"a": 6.797, "c": 5.959}, "sites": [["Yb", "4a", 0, 0.75, 0.125], ["P", "4b", 0, 0.25, 0.375], ["O", "16h", 0, 0.0734, 0.2133]], "relaxed_in": "r²SCAN+rVV10", "starting_structure": "a measured one from the Crystallography Open Database"}, "notes_on_the_results": {"notes": ["Optical vibrations at Γ in cm⁻¹, each with the element that has the largest share of its kinetic energy: 104 (100% O), 124 (96% Yb), 129 (×2, 74% Yb), 172 (×2, 75% O), 201 (×2, 50% O), 233 (100% O), 239 (57% O), 304 (×2, 70% O), 313 (67% O), 320 (100% O), 339 (×2, 96% O), 413 (100% O), 480 (100% O), 506 (×2, 70% O), 555 (100% O), 567 (×2, 79% O), 618 (62% O), 649 (69% O), 992 (100% O), 995 (×2, 60% O), 1005 (100% O), 1022 (×2, 60% O), 1063 (57% O), 1068 (61% O). In a polar crystal these are the transverse frequencies.", "Each element's frequency in cm⁻¹, if one of its atoms moved in every primitive cell, all in step, with the other atoms held, as a root mean square over sites and directions: Yb 148, P 732 and O 598. The root mean square of all the frequencies at Γ, with the three acoustic ones as zero, is 576 cm⁻¹."]}, "run_times": {"this_calculation": ["Our DFT code, r²SCAN+rVV10 finite-difference Γ-point phonons with their ground state (12 atoms, 192 k-points, spin-polarised): 22 min on 16 vCPUs (AMD EPYC)."]}}